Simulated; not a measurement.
{"formula": "Hf3Cr2Mn7", "space_group": "R-3m", "property": "magnetic ground state among collinear orders", "method": {"name": "r²SCAN", "program": "dft", "known_error": "On metals of V to Ni other than oxides and halides in our tests, it told rightly whether a magnet has a net moment or is an antiferromagnet in 82 of 96, made strong magnets' net moments 14% too large on average, and gave moments to 13 of 22 that have no magnetic order. Its competing phases and elements may have used any of our builds. Put on one zero, their energies agreed within 0.13 meV per atom in nine of ten, but about one magnetic run in fifty ended in another state."}, "notes": ["The moments are spins alone, and a site's is that within a sphere whose radius is about 0.4 of its atom's shortest bond.", "A label such as Hf2 counts that element's sites, in the structure's order.", "The values with spin–orbit coupling rest on a further run, with no atom moved and the spins started along c. All the others leave it out.", "r²SCAN puts the magnetic metals Cr, Fe and Co too low in energy beside many of their compounds, so one that has been made can seem unstable, most of all where that element is among its competing phases.", "Plain r²SCAN's moments in the antiferromagnetic metals that we tested were about right where the measured ones are large, but 1 to 2 μB too high where those are about 2 μB or less. Plain r²SCAN also gives moments, small or large, to many metals that have no magnetic order.", "r²SCAN's large moments on Mn made several metals' volumes over 5% too large in our tests."], "caution": "Some of these results are doubtful; see the notes after them.", "structure": {"cell": {"a": 5.152, "c": 24.205}, "sites": [["Hf", "3a", 0, 0, 0], ["Hf", "6c", 0, 0, 0.1399], ["Cr", "6c", 0, 0, 0.3375], ["Mn", "3b", 0, 0, 0.5], ["Mn", "18h", 0.1616, 0.8384, 0.2499]], "relaxed_in": "r²SCAN", "starting_structure": "a calculated one from the Alexandria database"}, "values": {"magnetic_order": "antiferromagnetic", "kind_of_order_is_decided_in_this_method": true, "net_moment_μB_per_formula_unit": 0.0, "site_moments_μB": {"Hf2": [0.15, -0.15], "Cr": [2.57, -2.57], "Mn1": [3.05, -3.05], "Mn2": [3.1, -3.1, 2.96, -2.96]}, "with_spin_orbit": {"sizes_of_spin_moments_μB": {"Hf": {"from": 0.0, "to": 0.15}, "Cr": 2.57, "Mn": {"from": 2.96, "to": 3.1}}}, "without_it_on_the_same_k_points": {"sizes_of_spin_moments_μB": {"Hf": {"from": 0.0, "to": 0.15}, "Cr": 2.57, "Mn": {"from": 2.96, "to": 3.1}}}, "list_of_orders": [{"order": "spins opposed in all of the Mn1–Mn2 pairs at 2.48 Å and all of the Cr–Mn2 pairs at 2.50 Å", "energy_meV_per_magnetic_atom": 0}, {"order": "the ground state's order (spins opposed in all of the Mn1–Mn2 pairs at 2.48 Å and 5/6 of the Cr–Mn2 pairs at 2.50 Å)", "energy_meV_per_magnetic_atom": 35}, {"order": "spins opposed in 5/6 of the Mn1–Mn2 pairs at 2.48 Å and 5/6 of the Cr–Mn2 pairs at 2.50 Å", "energy_meV_per_magnetic_atom": 58}, {"order": "Cr opposed to Mn (spins opposed in none of the Mn1–Mn2 pairs at 2.48 Å and all of the Cr–Mn2 pairs at 2.50 Å)", "energy_meV_per_magnetic_atom": 90}]}, "ground_state": {"method": "r²SCAN", "program": "dft", "energy_above_hull_meV_per_atom": 118}, "notes_on_the_results": {"notes": ["By their coarse meshes of k-points, the list's energies can be several meV off.", "Spins are opposed in all of the Cr–Mn2 pairs at 2.46 Å and in 2/3 of the Mn2–Mn2 pairs at 2.50 Å.", "This is the lowest state found from 53 collinear starts. The list's distances and energies, per Cr or Mn atom, are from rougher runs with fewer k-points, on the structure relaxed from parallel spins. With the two compared states relaxed and with the full k-points, this state lies 11.8 meV per Cr or Mn atom below the state that parallel spins led to. The order that is lowest in the list ends 11.8 meV per Cr or Mn atom above this one. Some spins of a parallel start turned over by themselves, so there is no relaxed parallel state to compare with. The list leaves out further states, from +105 up.", "In its magnetic order, a distortion strains the crystal by up to 1.7% and shifts atoms by up to 0.09 Å, which is averaged out in the structure that is given."]}}